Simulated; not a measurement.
{"formula": "Ca2SiSe4", "space_group": "Ama2", "property": "effective masses", "method": {"name": "r²SCAN+rVV10 without spin–orbit coupling or phonons, as the bare bands' conductivity masses, averaged over each edge's carriers at 300 K", "program": "The DFT code and BoltzTraP2 26.3.1", "known_error": "In our tests against HSE06 with spin–orbit coupling, r²SCAN's mean masses were 8% off for the electrons of 12 semiconductors and 13% off for the holes of nine, which were mostly too light."}, "notes": ["A carrier's mass is the harmonic mean over directions.", "The distance to the next band is the least at one k-point, among the states within 0.1 eV of the edge.", "Coordinates of k are in the reciprocal axes of the conventional cell.", "The remaining notes are on the crystal's structure and ground state.", "The gap in r²SCAN+rVV10 is typically 20 to 30% too narrow, by our tests."], "caution": "The crystal's structure or ground state is in some doubt; see the notes after the results.", "structure": {"cell": {"a": 9.858, "b": 10.199, "c": 7.123}, "sites": [["Ca", "4a", 0, 0, 0], ["Ca", "4b", 0.25, 0.1943, 0.4416], ["Si", "4b", 0.25, 0.2704, 0.958], ["Se", "4b", 0.25, 0.0742, 0.802], ["Se", "4b", 0.25, 0.4324, 0.7368], ["Se", "8c", 0.0618, 0.2766, 0.1411]], "relaxed_in": "r²SCAN+rVV10", "starting_structure": "a calculated one from the Alexandria database"}, "values": {"electron_mass_mₑ": 0.55, "electron_masses_by_direction_mₑ": {"along c": 0.43, "along a": 0.59, "along b": 0.69}, "electron_density_of_states_mass_mₑ": 0.53, "effective_density_of_conduction_states_at_300_K_per_cm3": 9.8e+18, "conduction_bottom_at": "zone-boundary point k = (0, 1, 0)", "distance_to_the_next_conduction_band_eV": 0.58, "hole_mass_mₑ": 1.1, "hole_masses_by_direction_mₑ": {"along a": 0.7, "along b": 0.95, "along c": 2.8}, "hole_density_of_states_mass_mₑ": 1.2, "effective_density_of_valence_states_at_300_K_per_cm3": 3.4e+19, "valence_top_at": "zone-boundary point k = (0, 1, 0)", "distance_to_the_next_valence_band_eV": 0.1}, "ground_state": {"method": "r²SCAN+rVV10", "program": "dft", "energy_above_hull_meV_per_atom": 26, "magnetic_order": "none"}, "notes_on_the_results": {"notes": ["The remaining notes are on the crystal's structure and ground state.", "Another structure of this formula, one from the Materials Project in space group Pnma, lies 17 meV per atom below the crystal."]}, "run_times": {"this_property": ["r²SCAN+rVV10 single point with band energies, 6 runs (14 atoms, 32 k-points): from 11 s (bands at 35 k-points) to 39 s (bands at 320 k-points) on 16 vCPUs (AMD EPYC), summing to 2.7 min.", "BoltzTraP2, band interpolation and Boltzmann transport (14 atoms, 6 bands, 330 irreducible k-points): 8 s on 4 vCPUs (Intel Xeon).", "Together these used 43 vCPU-minutes."]}}